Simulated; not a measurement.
{"formula": "Fe2Rh5Zn", "space_group": "I4/mmm", "property": "magnetic ground state among collinear orders", "method": {"name": "r²SCAN", "program": "dft", "known_error": "On metals of V to Ni other than oxides and halides in our tests, it told rightly whether a magnet has a net moment or is an antiferromagnet in 82 of 96, made strong magnets' net moments 14% too large on average, and gave moments to 13 of 22 that have no magnetic order. Its competing phases and elements may have used any of our builds. Put on one zero, their energies agreed within 0.13 meV per atom in nine of ten, but about one magnetic run in fifty ended in another state."}, "notes": ["The moments are spins alone, and a site's is that within a sphere whose radius is about 0.4 of its atom's shortest bond.", "A label such as Rh1 counts that element's sites, in the structure's order.", "r²SCAN puts the magnetic metals Cr, Fe and Co too low in energy beside many of their compounds, so one that has been made can seem unstable, most of all where that element is among its competing phases.", "Plain r²SCAN's moments in the antiferromagnetic metals that we tested were about right where the measured ones are large, but 1 to 2 μB too high where those are about 2 μB or less. Plain r²SCAN also gives moments, small or large, to many metals that have no magnetic order."], "caution": "Some of these results are doubtful; see the notes after them.", "structure": {"cell": {"a": 3.868, "c": 14.366}, "sites": [["Fe", "4e", 0, 0, 0.2515], ["Rh", "2a", 0, 0, 0], ["Rh", "8g", 0, 0.5, 0.1315], ["Zn", "2b", 0, 0, 0.5]], "relaxed_in": "r²SCAN", "starting_structure": "a calculated one from the Alexandria database"}, "values": {"magnetic_order": "antiferromagnetic", "kind_of_order_is_decided_in_this_method": true, "net_moment_μB_per_formula_unit": 0.0, "site_moments_μB": {"Fe": [3.26, -3.26], "Rh1": [0.12, -0.12], "Rh2": [0.24, -0.24, 0.19, -0.19]}, "list_of_orders": [{"order": "the ground state's order (spins opposed in half of the Fe–Fe pairs at 2.75 Å, all at 7.07 Å and none at 7.19 Å)", "energy_meV_per_magnetic_atom": -61}, {"order": "spins opposed in half of the Fe–Fe pairs at 2.75 Å, none at 7.07 Å and none at 7.19 Å", "energy_meV_per_magnetic_atom": -60}, {"order": "spins opposed in half of the Fe–Fe pairs at 2.75 Å, none at 7.07 Å and all at 7.19 Å", "energy_meV_per_magnetic_atom": -24}, {"order": "spins opposed in half of the Fe–Fe pairs at 2.75 Å, all at 7.07 Å and all at 7.19 Å", "energy_meV_per_magnetic_atom": -24}, {"order": "spins opposed in all of the Fe–Fe pairs at 2.75 Å, all at 7.07 Å and all at 7.19 Å", "energy_meV_per_magnetic_atom": -15.9}, {"order": "parallel spins", "energy_meV_per_magnetic_atom": 0}]}, "ground_state": {"method": "r²SCAN", "program": "dft", "energy_above_hull_meV_per_atom": 124}, "notes_on_the_results": {"notes": ["By their coarse meshes of k-points, the list's energies can be several meV off.", "Spins are opposed in half of the Fe–Fe pairs at 2.74 Å and in half at 3.87 Å. The spins form (101) layers 1.9 Å apart, two up and two down.", "This is the lowest state found from 13 collinear starts. The list's distances and energies, per Fe, are from rougher runs with fewer k-points, on the structure relaxed from parallel spins. With the two compared states relaxed and with the full k-points, this state lies 72 meV per Fe below parallel spins. The list leaves out further states, from −17.7 up.", "In its magnetic order, a distortion strains the crystal by up to 0.3% and shifts atoms by up to 0.02 Å, which is averaged out in the structure that is given."]}}